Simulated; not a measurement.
{"formula": "Bi2MnS4", "space_group": "Fd-3m", "property": "Bader charges", "method": {"name": "r²SCAN+rVV10, with Bader's analysis of the density", "program": "our DFT code", "known_error": "In our tests on over 100 crystals, our DFT code's and VASP's mean charges of an element differed by 0.01 e in the median, and by about 0.3 e at most, in perchlorates, where our DFT code's match a calculation with all the electrons."}, "notes": ["A Bader charge is not an oxidation state: in a salt it's usually smaller, and in an alloy it also counts how the atoms share the space.", "Our own script averages the atoms' charges, and gives any maximum of the density on a bond between two like atoms of a non-metal or metalloid to those atoms.", "The values leave out spin–orbit coupling.", "The remaining notes are on the crystal's structure and ground state.", "Without spin–orbit coupling, the gap in r²SCAN+rVV10 of a compound of Pb, Bi or Po can be far wider than the real one, as it is in PbTe and Bi₂Te₃.", "With spin–orbit coupling a gap in r²SCAN+rVV10 is usually too narrow, so it needn't be nearer the real one than the gap without.", "r²SCAN+rVV10 can choose the wrong magnetic order, or give one to a crystal that really has none."], "caution": "The crystal's structure or ground state is in some doubt; see the notes after the results.", "values": {"mean_charges_e": {"Bi": 1.39, "Mn": 1.26, "S": -1.01}, "mean_basin_volumes_Å3": {"Bi": 21.4, "Mn": 14.9, "S": 29.8}}, "structure": {"origin_choice": 2, "cell": {"a": 11.227}, "sites": [["Bi", "16c", 0, 0, 0], ["Mn", "8b", 0.375, 0.375, 0.375], ["S", "32e", 0.2505, 0.2505, 0.2505]], "relaxed_in": "r²SCAN+rVV10", "starting_structure": "a calculated one from the Alexandria database"}, "ground_state": {"method": "r²SCAN+rVV10", "program": "our DFT code", "energy_above_hull_meV_per_atom": 49, "magnetic_order": "antiferromagnetic"}, "notes_on_the_results": {"notes": ["The remaining notes are on the crystal's structure and ground state.", "Another structure of this formula, one built by analogy with a form of MnSb₂S₄, in space group C2/m, lies 49 meV per atom below the crystal."]}, "run_times": {"this_property": ["Our DFT code, r²SCAN+rVV10 single point with Bader charges (14 atoms, 5×5×5 k-mesh, spin-polarised): 66 s on 4 vCPUs (AMD EPYC)."]}}